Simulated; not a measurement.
{"what": "the Hf 4f and O 1s XPS lines at a defect", "defect": "interstitial H", "place": "2.5 Å from the electrode's outer plane at interface 1", "stack": "orthorhombic Hf₀.₅Zr₀.₅O₂ between TiN(111) electrodes with 5.6 more O per nm²", "series": ["XPS lines: Interstitial H, in a stack of orthorhombic Hf₀.₅Zr₀.₅O₂ between TiN(111) electrodes with 5.6 more O per nm², by its depth", "XPS lines: Interstitials at interface 1, in a stack of orthorhombic Hf₀.₅Zr₀.₅O₂ between TiN(111) electrodes with 5.6 more O per nm², by the element", "XPS lines: Interstitial H at the interface, for orthorhombic Hf₀.₅Zr₀.₅O₂ between electrodes, by the electrode"], "model": "The clean cell has 374 atoms and an area of 160 Å², with sides of 15.2 and 10.5 Å. It repeats the electrode and the oxide with no vacuum, so it's a shorted capacitor with two interfaces, whose outer planes of metal are 18.1 Å apart. The electrode is 7 atomic planes of rock-salt TiN(111), ending in Ti. It's strained by +1.6% and +1.3% in the plane, to fit the oxide, which has r²SCAN's lattice. The oxide has 9 O atoms beyond its formula for each interface. Its interior is polarised across the layers, from interface 2 towards interface 1, and its planes of Hf and Zr alternate. From interface 1 to 2, its planes of 12 cations have 20, 24, 25, 24, 24, 24 and 21 O atoms before, between and after them. The oxide's first layer at interface 1 is polarised the other way, which makes a head-to-head wall about 5 Å in, with an extra O atom. The learned potential PET-MAD annealed its faces from 2200 K, with springs that kept the electrode whole and the layers from mixing. r²SCAN took the lowest of 3 such stacks, tried 14 local disturbances on it (none of the last round lowered it by over 0.06 eV), and relaxed its atoms and period. It is one model, and a real interface has many structures. The Zr atoms at the head-to-head wall can trap electrons, which then count in the charge state of a defect beside them.", "method": "XPS binding energies by ΔSCF in VASP 6.6.1, with plane waves to 420 eV and PAW potentials, in the meta-GGA r²SCAN, the meta-GGA LAK and the GGA PBEsol, each self-consistent. A binding energy is the total energy with one core electron taken from one atom, less the ground state's, with the atoms held. The valence electrons relax about the hole. The hole is spherical and has no spin, and the other core electrons are frozen, so there are no multiplets, spin–orbit splittings, satellites or widths. The structures were relaxed beforehand in our DFT code's r²SCAN. The runs have the one k-point (¼, ¼, 0), 0.2 eV of Gaussian smearing and no spin. The electron goes to the Fermi level, so the cell stays neutral. The hole's periodic images are removed by this study's own model of a Gaussian charge between grounded plates, with the oxide's calculated optical permittivity. The metal's electrons screen the hole, partly on its own atom, whose gain is counted in the bands within about 1 eV of the Fermi level. Holes are made only in the metal and within about 5.5 Å of it, since in so small a cell a further one and its images can pull the oxide's conduction band down to the Fermi level. The defect has the lowest form that a search found near its site, from starts that were built by rule or proposed by learned potentials. It's named as it was built, and its bonds show what it became. Only a few of the added and near atoms have a hole. Most near ones were picked for a bond to an added atom or for the largest change of their potential in our DFT code, so they aren't typical. The Fermi level sets its charge. Its own images are removed by that model too, with the static permittivity and a charge that is fitted to the far atoms' levels. The PAW files are H, Hf_sv_GW, N, O, Ti_sv and Zr_sv. Where mixing didn't settle, a run went on by direct minimisation, and any error from FEXCP is that first try's.", "known_errors": "Against measurements, this study's HSE06 values (r²SCAN's at metals) were off on average by 0.32 eV (28.4%) in 55 shifts of atoms at interfaces or defects (with the right sign in 50 of the 51 of 0.3 eV or more), 0.33 eV (12.1%) in 16 shifts between layers (with the right sign in 16 of the 16 of 0.3 eV or more) and 0.42 eV (42% of a typical shift of 1 eV) in 38 lines counted from another element's or from a metal's Fermi level. Our marks are 25% with nine right signs in ten for each of the first two groups, and 0.5 eV for the third. By those, the first misses. Without GeO₂'s values, whose miss led us to change Ge's PAW file, the first group was 0.29 eV (26.6%) off, and the first misses. 49 more measured values have no calculated one. A measured peak's assignment to a bonding is itself often inferred, and some were measured on another shell, as Ga's and Ge's 3d. Of the shifts in the first two groups, O's 12 were 0.50 eV (32.1%) off. As a test of the frozen core, HSE06's shifts between gas molecules were set against all-electron ΔSCF in PySCF: Hf 4f was, on average over 3 shifts, 0.29 eV (21%) too large; O 1s was, on average over 15 shifts, 0.02 eV (1%) off. The oxide's binding energies include this model's interface dipole, and are probably too high: against 18 measurements, such stacks' barriers for electrons in our DFT code's HSE06 were 0.8 eV off on average (25%) with oxidised interfaces and 1.3 eV (42%) with stoichiometric ones, mostly too low. In r²SCAN, in two stacks on Ru, a 4 × 4 mesh of k-points lowered the metal's line by 0.12 to 0.13 eV, which can be most of a metal atom's shift, and six of the oxide's by up to 0.06 eV (6% of a shift of 1 eV). In four stacks, twice the area moved eight of the oxide's lines by −0.07 to +0.12 eV. It raised most those whose hole draws part of an electron into the oxide, as happens where the barrier is low. ", "notes": ["The oxide's first layer at interface 1 is polarised the other way, which makes a head-to-head wall about 5 Å in, with an extra O atom. The Zr atoms at the head-to-head wall can trap electrons, which then count in the charge state of a defect beside them.", "No value is given where the hole and its periodic images pull an empty level of the oxide down to the Fermi level, and so draw electrons from the metal, which sudden photoemission need not do. That is so in r²SCAN, LAK and PBEsol for Hf299 in the clean stack, Hf303 in the clean stack, Hf308 in the clean stack, O186 in the clean stack and O174 in the clean stack.", "A hole within 3.5 Å of the metal can take much of an electron from it. Its value is then that of this well-screened state, which lies up to about 1 eV under the poorly screened one, may hold only part of the line's intensity, and doesn't count in a mean line. That is so in r²SCAN, LAK and PBEsol for Hf158 in the clean stack and Hf158 with the defect."], "conventions": "A shift is positive where the binding energy is higher, and counts from a layer's mean line in the clean stack: Hf 4f and O 1s from that of the orthorhombic Hf₀.₅Zr₀.₅O₂. A mean line is that of the layer's regular inner atoms, with their mean initial state and the mean screening of up to three of them. In the oxide they are those 3 to 5.5 Å from the metal, which screens them more than it would a thick film, and so unevenly that this zero is uncertain by a few tenths of an eV. A shift's initial-state part is that of the core's Kohn–Sham level in the ground state, and its final-state part is the rest, which comes from how the hole is screened. Each binding energy is calculated as a difference from the same line in a gas, and put on an absolute scale by the measured O 1s at 539.9 eV in H₂O (as given in Huang, J. Chem. Theory Comput., 20, 7990, 2024). A shift uses no measured value. Bader charges are our DFT code's, in r²SCAN, without the hole. Atoms keep their numbers in the clean stack. A depth counts from the plane that divides two layers, which an interface's own atoms can lie on either side of. Added atoms follow the last. A change is an atom's binding energy with the defect, less its own in the clean stack. Places in Å count from the defect's centre, with z across the layers.", "mean_lines_of_the_clean_stack": [{"line": "Hf 4f", "layer": "orthorhombic Hf₀.₅Zr₀.₅O₂", "inner_atoms": 12, "of_which_a_hole_counts_in_the_mean": 0, "shift_eV": "the zero", "standard_deviation_of_their_initial_state_shifts_in_PBEsol_eV": 0.11}, {"line": "O 1s", "layer": "orthorhombic Hf₀.₅Zr₀.₅O₂", "inner_atoms": 49, "of_which_a_hole_counts_in_the_mean": 1, "shift_eV": "the zero", "O 1s binding energy from the Fermi level, eV": {"r²SCAN": 531.78, "LAK": 531.75, "PBEsol": 531.77}, "standard_deviation_of_their_initial_state_shifts_in_PBEsol_eV": 0.37, "part of the line that is screening by the other layers, in the continuum model, eV": -0.31}], "the_same_atoms_in_the_clean_stack": [{"atom": "Hf158", "place": "3.0 Å into the orthorhombic Hf₀.₅Zr₀.₅O₂ from the electrode's outer plane at interface 1", "bonds_angstrom": {"O359": 2.051, "O181": 2.091, "O173": 2.099, "O168": 2.12, "O184": 2.156, "O147": 2.355, "O363": 2.818}, "bader_charge": 2.52, "Hf 4f binding energy from the Fermi level, less that of gaseous HfF₄ from the vacuum, eV": {"r²SCAN": -8.4, "LAK": -8.26, "PBEsol": -8.36}, "its_gain_of_electrons_with_the_hole_in_r²SCAN": 0.67}, {"atom": "O147", "place": "1.5 Å outside the electrode's outer plane at interface 1", "bonds_angstrom": {"Hf160": 2.093, "Ti125": 2.154, "Ti129": 2.306, "Hf158": 2.355, "Ti126": 2.387}, "bader_charge": -1.44, "O 1s shift, eV": {"r²SCAN": 0.19, "LAK": 0.24, "PBEsol": 0.17}, "parts_of_PBEsol's_shift_eV": {"initial_state": 0.63, "final_state": -0.46}, "O 1s binding energy from the Fermi level, eV": {"r²SCAN": 531.97, "LAK": 531.99, "PBEsol": 531.94}}], "with_the_defect": [{"place": "2.5 Å into the orthorhombic Hf₀.₅Zr₀.₅O₂ from the electrode's outer plane at interface 1", "new_bonds_angstrom": {"Hf158–H375": 1.95, "Hf160–H375": 1.97, "O176–Zr200": 2.42}, "atoms_with_a_hole": [{"atom": "Hf158", "which": "bonded to the added H", "place": "3.0 Å into the orthorhombic Hf₀.₅Zr₀.₅O₂ from the electrode's outer plane at interface 1", "bonds_angstrom": {"H375": 1.954, "O359": 2.044, "O181": 2.079, "O173": 2.123, "O184": 2.171, "O168": 2.175}, "bader_charge": 2.42, "Hf 4f binding energy from the Fermi level, less that of gaseous HfF₄ from the vacuum, eV": {"r²SCAN": -8.56, "LAK": -8.4, "PBEsol": -8.56}, "its_gain_of_electrons_with_the_hole_in_r²SCAN": 0.45, "change_eV": {"r²SCAN": -0.16, "LAK": -0.14, "PBEsol": -0.2}, "parts_of_PBEsol's_change_eV": {"initial_state": -0.41, "final_state": 0.21}}, {"atom": "O147", "which": "2.1 Å from the defect's centre", "place": "1.3 Å outside the electrode's outer plane at interface 1", "bonds_angstrom": {"Ti126": 2.049, "Hf160": 2.078, "Ti125": 2.124, "Ti129": 2.359}, "bader_charge": -1.39, "O 1s shift, eV": {"r²SCAN": -0.34, "LAK": -0.3, "PBEsol": -0.28}, "parts_of_PBEsol's_shift_eV": {"initial_state": 0.23, "final_state": -0.51}, "O 1s binding energy from the Fermi level, eV": {"r²SCAN": 531.44, "LAK": 531.45, "PBEsol": 531.49}, "change_eV": {"r²SCAN": -0.52, "LAK": -0.54, "PBEsol": -0.45}, "parts_of_PBEsol's_change_eV": {"initial_state": -0.4, "final_state": -0.05}}], "near_atoms_angstrom": {"H375": [0.0, 0.0, 0.0], "Hf158": [-1.87, -0.25, 0.51], "Hf160": [0.52, 1.88, 0.29], "O147": [-0.83, 1.53, -1.25], "O357": [1.08, -1.65, -1.06], "O184": [-0.81, 1.14, 1.79], "O181": [-0.68, -1.74, 1.33], "O176": [1.61, 0.52, 1.62], "O364": [2.14, 1.07, -1.02], "Ti129": [0.84, 0.45, -2.52], "O359": [-2.12, -1.18, -1.29], "Hf162": [2.67, -0.61, 0.3], "Zr195": [0.21, -0.46, 2.92], "O172": [1.88, -2.19, 1.39], "Hf159": [0.57, -3.26, 0.33], "Ti128": [-0.65, -2.17, -2.5], "Ti125": [-2.19, 0.55, -2.55]}, "PBEsol's initial-state changes of the near atoms' lines, with no hole, eV": {"Hf158 4f": -0.41, "Hf160 4f": -0.27, "O147 1s": -0.4, "O357 1s": -0.2, "O184 1s": 0.0, "O181 1s": -0.09, "O176 1s": 0.03, "O364 1s": -0.03, "Ti129 2p": -0.07, "O359 1s": 0.03, "Hf162 4f": 0.01, "Zr195 3d": 0.01, "O172 1s": -0.04, "Hf159 4f": -0.12, "Ti128 2p": 0.07, "Ti125 2p": 0.08}}], "agreement_of_the_functionals_on_the_changes": {"margin": 0.1, "all methods": {"on_each_atom's_sign": {"agree": 2, "disagree": 0}, "on_each_pair's_order": {"agree": 1, "disagree": 0}}, "LAK against r²SCAN": {"on_each_atom's_sign": {"agree": 2, "disagree": 0}, "on_each_pair's_order": {"agree": 1, "disagree": 0}, "mean_difference": 0.0, "mean_absolute_difference_as_percent_of_the_mean_size": 5.9, "mean_absolute_difference_in_changes_between_atoms_as_percent_of_their_mean_size": 11.1}, "PBEsol against r²SCAN": {"on_each_atom's_sign": {"agree": 2, "disagree": 0}, "on_each_pair's_order": {"agree": 1, "disagree": 0}, "mean_difference": 0.015, "mean_absolute_difference_as_percent_of_the_mean_size": 16.2, "mean_absolute_difference_in_changes_between_atoms_as_percent_of_their_mean_size": 30.6}}, "median minutes for one hole on 32 CPUs, with each functional starting from the last one's orbitals": {"PBEsol": 29.1, "r²SCAN": 27.2, "LAK": 20.4}, "run_times": ["single points of the ground state in VASP, in PBEsol, then r²SCAN, then LAK, 2 runs (374 to 375 atoms): 3,690 to 4,543 s each on 32 vCPUs (AMD EPYC, Intel Xeon).", "single points with a core hole in VASP, in PBEsol, then r²SCAN, then LAK, 10 runs (374 to 375 atoms): 2,672 to 10,112 s each on 32 vCPUs (AMD EPYC, Intel Xeon)."]}